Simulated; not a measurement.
{"formula": "V3Cr2Ru3", "space_group": "Immm", "property": "Bader charges", "method": {"name": "r²SCAN, with Bader's analysis of the density", "program": "our DFT code", "known_error": "In our tests on over 100 crystals, our DFT code's and VASP's mean charges of an element differed by 0.01 e in the median, and by about 0.3 e at most, in perchlorates, where our DFT code's match a calculation with all the electrons."}, "notes": ["Sites are numbered by element in the order of the structure's list, and are given only where an element's atoms differ by 0.05 e or more.", "A Bader charge is not an oxidation state: in a salt it's usually smaller, and in an alloy it also counts how the atoms share the space.", "Our own script averages the atoms' charges, and gives any maximum of the density on a bond between two like atoms of a non-metal or metalloid to those atoms.", "Electrons between the atoms, as in an electride, count as an atom's unless the density has a maximum there.", "The remaining notes are on the crystal's structure and ground state.", "r²SCAN puts the magnetic metals Cr, Fe and Co too low in energy beside many of their compounds, so one that has been made can seem unstable, most of all where that element is among its competing phases.", "A non-collinear magnetic order, of which none was calculated, may be lower.", "r²SCAN can give a metal moments that are too large, or that the real one lacks, and can choose the wrong order."], "values": {"mean_charges_e": {"V": 1.0, "Cr": 0.19, "Ru": -1.13}, "charges_of_unlike_sites_e": {"V1": 1.15, "V2": 0.93, "Ru1": -1.03, "Ru2": -1.18}, "mean_basin_volumes_Å3": {"V": 9.6, "Cr": 12.2, "Ru": 17.7}}, "structure": {"cell": {"a": 2.971, "b": 4.214, "c": 16.983}, "sites": [["V", "2a", 0, 0, 0], ["V", "4j", 0.5, 0, 0.372], ["Cr", "4i", 0, 0, 0.2531], ["Ru", "2c", 0.5, 0.5, 0], ["Ru", "4j", 0.5, 0, 0.1212]], "relaxed_in": "r²SCAN", "starting_structure": "a calculated one from the Alexandria database"}, "ground_state": {"method": "r²SCAN", "program": "our DFT code", "energy_above_hull_meV_per_atom": 53, "magnetic_order": "antiferromagnetic"}, "run_times": {"this_property": ["Our DFT code, r²SCAN single point with Bader charges (16 atoms, 432 k-points, spin-polarised): 86 s on 16 vCPUs (AMD EPYC)."]}}